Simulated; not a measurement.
{"property": "capture of carriers at a defect's level", "host": "Hf₀.₅Zr₀.₅O₂ in hafnia's polar orthorhombic form, with Hf and Zr in alternate (001) planes", "formula": "HfZrO4", "space_group": "Pc", "defect": "Al on a site of Zr next to La on a site of Hf", "symbol": "Al_Zr–La_Hf", "level": "(+1/0)", "series": ["Capture at the levels of Al_Zr–La_Hf in Hf₀.₅Zr₀.₅O₂ in hafnia's polar orthorhombic form, with Hf and Zr in alternate (001) planes", "Capture at the (+1/0) level of Al_Zr in Hf₀.₅Zr₀.₅O₂ in hafnia's polar orthorhombic form, with Hf and Zr in alternate (001) planes, alone and with a neighbouring defect", "Capture at the (+1/0) level of La_Hf in Hf₀.₅Zr₀.₅O₂ in hafnia's polar orthorhombic form, with Hf and Zr in alternate (001) planes, alone and with a neighbouring defect"], "method": "Every value is calculated by DFT, and not measured, in our plane-wave PAW DFT code. Each is under its method's name: the screened hybrid HSE06; DD-r²SCAN, which is r²SCAN with a share of 1/ε∞ = 0.205 of unscreened exact exchange; the middle-range hybrid HISS; or plain r²SCAN, whose gap is too narrow. The cell has 144 sites, on r²SCAN's lattice, with one mean-value k-point and smooth cutoffs centred on 510 eV (HSE06 and HISS) and 540 eV (DD-r²SCAN and r²SCAN). Each charge's start came from a search of many sites, shapes and spins in r²SCAN and HSE06, on an earlier build. HSE06 relaxed those starts. To find two states that a downhill path joins, one charge's structure is then given the other charge and relaxed. Each method relaxed both states at those spins, and followed each along the line through the minima, with closed shells kept unpolarised. Lower electronic states were searched for at both minima's structures, and not at the other points. The points take a looser SCF tolerance than the default, which moved a test's energy by under 0.2 meV. Where the carrier leaves its orbital on the defect, the difference of the two curves is extended as a straight line. Levels have Kumagai and Oba's correction (Phys. Rev. B 89, 195205), and count from that method's own band edges. The ions beyond the cell are added, as a second vibration that a point charge displaces, to the relaxation energies, Huang–Rhys factors, light, barriers and cross-sections. Cross-sections follow Alkauskas, Yan and Van de Walle (Phys. Rev. B 90, 075202), on each method's anharmonic curves. All take HSE06's electron–phonon coupling with the bands within 26 meV of the edge, uncorrected for the cell's charge, and a point charge's Sommerfeld factor at HSE06's harmonic mean mass. That analysis is by our own code. There is no spin–orbit coupling, dispersion term, vibrational entropy or narrowing of the gap by vibrations.", "lab_check": {"result": "This kind missed most of the marks that were set before it was compared with measurements. Only its levels passed. The figures are HSE06's, mostly for Si, Ge and GaN, and no gate oxide or silicon nitride was checked.", "levels": "Passed in HSE06 and DD-r²SCAN, and missed in the other two. 55 of 57 were found, and missed by 0.13 eV on average (10% of the gap), and by up to 0.67. DD-r²SCAN's missed by 0.13, HISS's by 0.18 and r²SCAN's by 0.28. Differences within a host missed by 0.14 eV, which is 90% of their mean size, though those over 0.2 eV had the right sign in 93% of pairs. The only three in oxides (Ga₂O₃ and ZnO) were all about 0.4 eV too shallow (34 to 71% of their depth). HSE06's gaps of GaN and AlN are 8% too narrow, and the other hybrids' 5 to 16% too wide. Oxides' gaps may be further off.", "relaxation_energies": "Missed. 20 were too large by 0.17 eV on average (53% of the measured mean), as an offset and not a factor, and the other hybrids' were larger still. In GaN about 0.07 eV of that comes from how the measured ones are defined. Changes within a host were good to 28%, and those over 0.1 eV had the right sign in 96% of pairs. Ten phonon energies were 37% too low, largely as they leave out the ions beyond the cell.", "light": "Missed. All 16 energies were too low, by 0.45 eV on average (17%; DD-r²SCAN's missed by 12% and HISS's by 11%) and by up to 1.3 in ZnO, though changes over 0.2 eV within a host all had the right sign. Ten widths in GaN were within 11% on average, but their order was unreliable.", "cross_sections": "Missed badly. 30 of 44 got a value. The 16 that release under three times their relaxation energy were off by a median factor of 10, and by up to 10⁵. The other 14 were off by a median factor of about 6,000, and by up to 10¹⁰ or more, nearly all too low, as were all 7 at attractive centres.", "barriers": "Missed. The cross-sections' own had a value for only 11, which missed by 0.02 eV on average, or as much as their size. Of the 16 classical barriers on the curves, 8 were under 0.1 eV, and the rest were 0.12 to 2.3 eV. So a high barrier or a small cross-section here doesn't show that the real capture is slow."}, "known_error": "A random sample, of 69 levels of 25 defects, was repeated in HSE06 in a cell about twice as large, at one k-point. In gaps over 2 eV the levels moved by 0.3% of the gap on average, the relaxation energies by 1.5% of their mean and the barriers by 5% of theirs. In narrower gaps those were 1.3%, 7% and 27%, the last mostly in a few cases. Cross-sections typically moved under twofold, but at worst by over 10⁵ (in Ge). By the later, fuller set of those repeats, about one in nine distances between the minima, and one in seven Huang–Rhys factors, moved by 10% or more. Searching 26 crossings in all coordinates changed their barriers by about 20% of their mean, and lowered 5 by over 0.1 eV. In a small cell, VASP's HSE06 repeated 172 sums of the two relaxation energies to 0.3% of their mean in the wider gaps, and to 0.5% in the narrower. In one more it ended in another electronic state, and was 55% higher. A barrier that rests on an extended curve is rough. Searching 61 defects again, with three times the random moves, found a lower state at 7 of their 183 stable charges (4%).", "definitions": "Q is the mass-weighted distance along the straight line from the higher charge's minimum (x = 0) to the lower's (x = 1). A charge's relaxation energy is its energy at the other's structure above its own minimum. Its phonon energy is from the cell's curvature along Q about that minimum, and its Huang–Rhys factor counts the phonons in its relaxation. A barrier on the curves is the least classical energy at which the two states meet, with the carrier at its band's edge. Tunnelling or a crossing off the line can make a real activation energy far lower, and a repulsive centre's field adds to it. Marcus's is (released − λ)²/4λ, for the mean relaxation energy λ, where the two are within twofold. A capture is inverted if it releases more than the final charge's relaxation energy. Light's energies are vertical ones, between the level and that band's edge. They're given where they lie in the gap and both charges keep the carrier on the defect, and don't show that it glows. A width is at half height, for a Gaussian. It takes one vibration along the line for all those in the cell, and so is narrower than they would give wherever soft and stiff ones both take part. A cross-section is for direct capture by many phonons alone, into one final structure, and is the coefficient over √(3kT/m), with the density-of-states mass. It leaves out capture through excited or hydrogen-like states, other vibrations, Auger capture and light, so a real one can be far larger. The carrier is taken to be in its band, though many oxides trap holes by themselves. A host's atom between the sites, with an empty site beside it, has sometimes just swung aside by about 1 Å, with its bonds whole. A small v is a vacancy.", "notes_with_values_in_HSE06_unless_they_name_another_method": ["In this host HSE06 traps a hole with no defect, about 0.35 eV from its band's edge. So a defect binds one only by as much as its level is deeper than that.", "Some of these results are doubtful; see the notes after them."], "band_gap_eV": {"HSE06": 5.62, "DD-r²SCAN": 6.33, "HISS": 6.49, "r²SCAN": 4.47}, "level_above_valence_band_eV": {"HSE06": 1.1, "DD-r²SCAN": 1.41, "HISS": 1.53, "r²SCAN": 0.44}, "distance_between_the_minima_u½Å": {"HSE06": 3.32, "DD-r²SCAN": 3.35, "HISS": 3.39, "r²SCAN": 3.07}, "longest_move_of_an_atom_Å": {"HSE06": 0.24, "DD-r²SCAN": 0.24, "HISS": 0.23, "r²SCAN": 0.27}, "part_of_each_relaxation_energy_from_ions_beyond_the_cell_eV": 0.29, "states": [{"charge": 1, "net_spin_μB": 1, "structure_in_HSE06": "One O lies between the sites, with 1 O at 1.31 Å, 1 Al at 1.93 Å, 1 Zr at 2.80 Å, 1 Hf at 2.84 Å and 1 La at 2.90 Å. One Al lies 0.63 Å from a 7-fold site of Zr, with 5 O at 1.81 to 1.93 Å. One La lies on a 7-fold site of Hf, with 8 O at 2.30 to 2.90 Å. A 3-fold site of O is empty, 1.46 Å from the O, 2.71 Å from the Al and 1.79 Å from the La.", "relaxation_is_a_rough_one_from_an_extended_curve_in": "HSE06, DD-r²SCAN and r²SCAN", "relaxation_energy_eV": {"HSE06": 1.25, "DD-r²SCAN": 1.31, "HISS": 1.48, "r²SCAN": 0.95}, "phonon_energy_meV": {"HSE06": 30, "DD-r²SCAN": 30, "HISS": 32, "r²SCAN": 25}, "Huang_Rhys_factor": {"HSE06": 36.0, "DD-r²SCAN": 37.0, "HISS": 40.0, "r²SCAN": 30.0}}, {"charge": 0, "net_spin_μB": 0, "structure_in_HSE06": "One O lies between the sites, with 1 O at 1.45 Å, 1 Al at 1.90 Å, 1 Hf at 2.50 Å, 1 La at 2.75 Å and 1 Zr at 2.77 Å. One Al lies 0.49 Å from a 7-fold site of Zr, with 5 O at 1.83 to 1.90 Å. One La lies on a 7-fold site of Hf, with 8 O at 2.31 to 2.75 Å. A 3-fold site of O is empty, 1.26 Å from the O, 2.57 Å from the Al and 1.76 Å from the La.", "relaxation_energy_eV": {"HSE06": 1.51, "DD-r²SCAN": 1.56, "HISS": 1.68, "r²SCAN": 1.24}, "phonon_energy_meV": {"HSE06": 31, "DD-r²SCAN": 31, "HISS": 32, "r²SCAN": 30}, "Huang_Rhys_factor": {"HSE06": 43.0, "DD-r²SCAN": 45.0, "HISS": 47.0, "r²SCAN": 35.0}}], "electron_capture": {"reaction": "Al_Zr–La_Hf(+1) + e⁻ → Al_Zr–La_Hf(0)", "centre": "attractive", "energy_released_eV": {"HSE06": 4.52, "DD-r²SCAN": 4.92, "HISS": 4.96, "r²SCAN": 4.03}, "Marcus's_barrier_eV": {"HSE06": 1.79, "DD-r²SCAN": 2.11, "HISS": 1.81, "r²SCAN": 1.96}, "emitted_light_eV": {"HSE06": 3.01, "DD-r²SCAN": 3.35, "HISS": 3.28, "r²SCAN": 2.79}, "its_width_at_0_K_eV": {"HSE06": 0.59, "DD-r²SCAN": 0.6, "HISS": 0.61, "r²SCAN": 0.55}, "absorbed_light_that_frees_the_carrier_eV": {"HISS": 6.44}, "doubts_on_the_cross_section": "An attractive centre often captures much faster through its hydrogen-like states.", "direct_multiphonon_cross_section_at_300_K_cm²": {"HSE06": "under 1e-24", "DD-r²SCAN": "under 1e-24", "HISS": "under 1e-24", "r²SCAN": "under 1e-24"}, "in_HSE06": {"coupling_eV_per_u½Å": 0.018, "coupling_taken_at": "Al_Zr–La_Hf(+1)", "Sommerfeld_factor_at_300_K": 9.2}}, "hole_capture": {"reaction": "Al_Zr–La_Hf(0) + h⁺ → Al_Zr–La_Hf(+1)", "centre": "neutral", "energy_released_eV": {"HSE06": 1.1, "DD-r²SCAN": 1.41, "HISS": 1.53, "r²SCAN": 0.44}, "barrier_rests_on_an_extended_curve_in": "HSE06, DD-r²SCAN, HISS and r²SCAN", "barrier_on_the_curves_eV": {"HSE06": 0.01, "DD-r²SCAN": 0.0, "HISS": 0.0, "r²SCAN": 0.08}, "Marcus's_barrier_eV": {"HSE06": 0.01, "DD-r²SCAN": 0.0, "HISS": 0.0, "r²SCAN": 0.1}, "emitted_light_eV": {"HISS": 0.05}, "absorbed_light_that_frees_the_carrier_eV": {"HSE06": 2.6, "DD-r²SCAN": 2.98, "HISS": 3.21, "r²SCAN": 1.68}, "doubts_on_the_cross_section": "The coupling along the line is very weak, as it is where symmetry forbids it, so other vibrations, or a band just past the edge, may carry the capture.", "direct_multiphonon_cross_section_at_300_K_cm²": {"HSE06": 1.5e-16, "DD-r²SCAN": 1.8e-16, "HISS": 1.7e-16, "r²SCAN": 1e-17}, "its_range_among_the_hybrids_in_decades": 0.1, "in_HSE06": {"coupling_eV_per_u½Å": 0.0023, "coupling_taken_at": "Al_Zr–La_Hf(+1)", "Sommerfeld_factor_at_300_K": 1.0, "coefficient_at_300_K_cm³_per_s": 1.1e-09, "cross_section_cm²": {"150 K": 2.4e-16, "450 K": 1.1e-16}, "its_activation_energy_near_300_K_eV": -0.02}}, "agreement_between_methods": {"the_level_lies": {"in the gap's lower half": "HSE06, DD-r²SCAN, HISS and r²SCAN"}, "the_lower_barrier_on_the_curves_is": {"the hole's": "HSE06, DD-r²SCAN, HISS and r²SCAN"}, "the_electron's_capture_is": {"inverted": "HSE06, DD-r²SCAN, HISS and r²SCAN"}, "the_hole's_capture_is": {"not inverted": "HSE06 and r²SCAN", "inverted": "DD-r²SCAN and HISS"}, "range_of_λ_among_the_hybrids_as_percent_of_its_mean": 14}, "atoms_in_HSE06": {"orbital_that_takes_the_carrier": "By Löwdin's projections at x = 0.5 and one k-point, which can make like atoms differ, it has 40% on O1 (mostly p), 28% on O2 (mostly p), 10% on O11 (mostly p) and 8% on O4 (mostly p), and 3% on the half of the atoms that is furthest from the defect.", "bonds_and_near_distances_that_change_most_Å_from_+1_to_0": ["Hf1–O1 2.837 → 2.501", "O1–La1 2.904 → 2.748", "O2–O1 1.309 → 1.448", "Zr1–O2 2.156 → 2.069", "O11–Hf2 2.204 → 2.127", "O3–Al1 1.815 → 1.883"], "columns": "atom | place at x = 0, in Å from the defect's middle | move to x = 1, in Å | moments at x = 0 and 1, in μB | Bader charges likewise", "nearest_atoms": ["O1 | -0.73 0.21 -0.68 | -0.04 0.04 0.23 | 0.47 0.00 | -0.46 -0.83", "Al1 | 0.70 1.23 -1.47 | -0.09 -0.07 0.09 | 0.00 0.00 | 2.58 2.58", "La1 | 0.37 -1.46 1.43 | -0.01 0.01 -0.03 | 0.00 0.00 | 2.20 2.20", "O2 | -1.61 -0.04 -1.62 | -0.01 0.00 0.03 | 0.33 0.00 | -0.49 -0.75", "O3 | 1.95 2.11 -2.45 | -0.05 -0.04 0.04 | 0.00 0.00 | -1.48 -1.47", "O4 | 1.14 -0.47 -1.94 | 0.01 -0.03 -0.01 | 0.07 0.00 | -1.47 -1.50", "O6 | -0.62 2.19 -2.36 | -0.04 0.01 0.04 | 0.00 0.00 | -1.50 -1.50", "O7 | -0.93 -2.77 2.80 | 0.00 0.00 -0.01 | 0.00 0.00 | -1.36 -1.36", "O8 | 2.34 -0.54 0.59 | 0.01 0.00 0.00 | 0.00 0.00 | -1.36 -1.36", "O9 | 1.14 -0.59 3.46 | 0.01 -0.01 -0.01 | 0.00 0.00 | -1.34 -1.34", "O10 | -1.18 -2.81 0.14 | 0.00 -0.01 -0.01 | 0.00 0.00 | -1.37 -1.37", "O11 | -1.17 2.37 0.31 | 0.00 0.22 0.02 | 0.07 0.00 | -1.32 -1.34", "Zr1 | -2.56 -1.89 -1.06 | 0.05 0.07 -0.01 | 0.00 0.00 | 2.71 2.72", "Hf2 | 0.49 3.33 1.39 | 0.00 0.04 0.01 | 0.00 0.00 | 2.79 2.78", "O12 | -3.02 4.43 0.72 | -0.03 0.05 -0.03 | 0.00 0.00 | -1.37 -1.38"]}, "curves_in_HSE06": {"columns": "x | Q in u½Å | the cell's energy in eV above its own minimum, of Al_Zr–La_Hf(+1) | of Al_Zr–La_Hf(0). Brackets mark a point that the curve leaves out, as one charge's electrons are changing their state there or before it, and a dash one that wasn't obtained.", "points": ["-1.42 | -4.71 | 2.600 | 6.981", "-1.05 | -3.49 | 1.405 | 5.089", "-0.70 | -2.32 | 0.610 | 3.519", "-0.36 | -1.19 | 0.154 | 2.248", "0.00 | 0.00 | 0.000 | 1.221", "0.25 | 0.83 | 0.070 | 0.688", "0.50 | 1.66 | 0.266 | 0.306", "0.75 | 2.49 | 0.560 | 0.077", "1.00 | 3.32 | (0.897) | 0.000", "1.34 | 4.43 | (1.271) | 0.142", "1.69 | 5.61 | – | 0.606", "2.05 | 6.78 | – | 1.409", "2.41 | 7.99 | – | 2.608"]}, "host_crystal": {"primitive_cell_Å": ["0.0000 5.0511 0.0000", "-0.0077 0.0000 5.0781", "5.2654 0.0000 -0.0080"], "supercell_matrix": [[-2, 1, -1], [1, -2, -1], [-1, -2, 1]], "nearest_image_Å": 12.5, "means_over_directions_in_r²SCAN": {"optical_permittivity": 4.88, "static_permittivity": 23.6, "mean_longitudinal_optical_phonon_meV": 83}, "masses_of_one_band_and_valley_in_HSE06": {"electron": {"density_of_states": 1.8, "harmonic_mean": 1.8}, "hole": {"density_of_states": 2.5, "harmonic_mean": 1.7}}}, "notes_on_the_results": {"notes_with_values_in_HSE06_unless_they_name_another_method": ["The search for starts, in HSE06 or r²SCAN, met a state well under its own lowest Al_Zr–La_Hf(+1), at this charge or another, in which the host had rearranged further or another defect had formed. That state wasn't taken as a start.", "When the search's Al_Zr–La_Hf(+1), which is 0.49 eV above the lowest, was given an electron, it relaxed to a state 0.08 eV above the lowest Al_Zr–La_Hf(0).", "In HISS the carrier changes its orbital on the defect between the minima. The curves keep to one orbital, so barriers beyond that change are less sure."]}, "run_times": ["HSE06 relaxation and search for lower electronic states in our DFT code, 4 runs (144 atoms): 30 to 42 s each on one H100.", "HSE06 in our DFT code: both charges' relaxations, the points of both curves, and the searches for lower electronic states (144 atoms): 243 s on one H100.", "HSE06 relaxation of the perfect supercell, and band edges in the primitive cell, in our DFT code (144 atoms): 24 s on one H200.", "HSE06 electron–phonon couplings with the band edges in our DFT code (144 atoms): 143 s on one H100.", "DD-r²SCAN in our DFT code: both charges' relaxations, the points of both curves, and the searches for lower electronic states (144 atoms): 355 s on one H100.", "DD-r²SCAN relaxation of the perfect supercell, and band edges in the primitive cell, in our DFT code (144 atoms): 24 s on one H200.", "HISS in our DFT code: both charges' relaxations, the points of both curves, and the searches for lower electronic states (144 atoms): 285 s on one H100.", "HISS relaxation of the perfect supercell, and band edges in the primitive cell, in our DFT code (144 atoms): 34 s on one H200.", "r²SCAN in our DFT code: both charges' relaxations, the points of both curves, and the searches for lower electronic states (144 atoms): 981 s on 32 vCPUs (AMD EPYC 9755).", "r²SCAN relaxation of the perfect supercell, and band edges in the primitive cell, in our DFT code (144 atoms): 17 s on 32 vCPUs (AMD EPYC)."]}